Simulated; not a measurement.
{"material": "amorphous Bi₄₀Ga₂₇Ti₁₆Te₁₇ oxide", "family": "optical oxide films and glasses", "design": {"base": "Bi", "second": "Ti", "second_percent": 16, "third": "Te", "third_percent": 17, "fourth": "Ga", "fourth_percent": 27}, "nominal_atomic_percent": {"Bi": 15.01, "Ga": 10.13, "O": 62.48, "Te": 6.38, "Ti": 6.0}, "method": "One cell of this glass, which learned potentials quenched from the melt and DFT then relaxed. One cell's values scatter about the glass's. Springs kept the hot anions from pairing. So fast a quench leaves more disorder than a real glass has, and the composition may really crystallise or unmix. VASP then calculated the cells in r²SCAN+rVV10 at one k-point, without spin. A cell counts as relaxed if no force is over 0.15 eV/Å. A learned potential proposes how the ions follow a strain or a field, and directions in which it slides are pinned. That can leave one cell's modulus a fifth too high. The moduli are Voigt's averages, an upper bound. Neighbours are counted within 1.32 times the cation's usual distance to its three nearest anions, and their means are over the cations. The mean bond length averages each kind of bond's median. The formation energy is from the elements' crystals and molecules, whose runs had their own cutoff and k-meshes, with no correction. The electrons' responses are plain r²SCAN's. ε∞ and the Born charges are from our DFT code, by perturbation theory on a 3×3×3 mesh, and the ions' part of κ from its r²SCAN+rVV10 forces at one k-point. For the charges and the ions' part, our DFT code first relaxed each cell's atoms and volume again, in r²SCAN+rVV10. ε∞, the other values and any relaxed structure shown are of the cells as VASP had relaxed them. The spectrum is VASP's, of independent electrons on a 2×2×2 mesh, with the empty bands raised by HSE06's shift. Tauc's line is fitted where α is 30,000 to 200,000 per cm, and no gap is given where it ends well below the cells' lowest transitions. The index is at 633 nm, from our DFT code's ε∞, with that spectrum's dispersion.", "check_against_measurements": {"summary": "Against measurements on dense films and bulk glasses of oxides and oxynitrides, this method's mean error, and its root-mean-square error in a change, were: density 1% low and 5% (45 cases); Young's modulus 18% low and 21% (29 cases); index 1% high and 3% (34 cases); dielectric constant κ 3% low and 37% (76 cases); Tauc gap 13% low and 23% (31 cases, and 1 with no value). Over amorphous materials of all sorts, they were 1% high and 2% for 50 bond lengths, and 1% high and 13% for 53 coordination numbers. No formation energy or thermal conductivity was compared. Those cases had ε∞, the Born charges and the forces from VASP, so the index and κ with our DFT code's haven't been compared with measurements.", "properties": {"density": {"bar": "met", "least_change_taken_as_resolved": "12%"}, "Young's modulus": {"bar": "missed, with an error in a change of 21% (23% among films), against a bar of 11% and 64% for predicting no change", "least_change_taken_as_resolved": "26%"}, "refractive index": {"bar": "missed, with an error in a change of 4.1% among films, against a bar of 3.5% and 19% for predicting no change", "least_change_taken_as_resolved": "7%"}, "dielectric constant κ": {"bar": "missed, with an error in a change of 37% (45% among films), against a bar of 15% and 90% for predicting no change", "least_change_taken_as_resolved": "57%"}, "Tauc gap": {"bar": "missed, with an error in a change of 23%, against a bar of 9% and 39% for predicting no change", "least_change_taken_as_resolved": "26%"}, "mean bond length": {"bar": "missed, with an error in a change of 2.7% among films, against a bar of 2% and 22% for predicting no change", "least_change_taken_as_resolved": "4%"}, "mean coordination number": {"bar": "missed, with an error in a change of 13% (15% among films), against a bar of 10% and 69% for predicting no change", "least_change_taken_as_resolved": "17%"}}}, "atoms_in_the_cell": {"Bi": 16, "Ga": 10, "O": 63, "Te": 6, "Ti": 6}, "density_g_per_cm3": 6.729, "youngs_modulus_gpa": 58.894, "mean_coordination": 4.974, "mean_bond_length_angstrom": 2.103, "formation_energy_ev_per_atom": -1.817, "static_dielectric_constant": 23.023, "refractive_index": 2.246, "tauc_gap_ev": 3.834, "bulk_modulus_gpa": 55.043, "shear_modulus_gpa": 22.28, "electronic_dielectric_constant": 4.763, "hse06_gap_between_levels_at_gamma_ev": 3.737, "failures": [], "structure_from_the_learned_potential": {"cubic_cell_side_angstrom": 11.505, "positions_angstrom": {"Bi": [[7.949, 1.807, 1.526], [7.097, 11.275, 4.534], [0.639, 2.727, 8.558], [4.064, 7.729, 9.403], [10.032, 9.69, 5.265], [1.876, 6.992, 4.418], [6.708, 10.877, 10.762], [8.582, 6.072, 2.647], [10.381, 10.665, 8.999], [4.774, 6.209, 2.694], [8.266, 2.047, 8.599], [4.191, 2.217, 0.815], [10.339, 1.861, 5.498], [2.295, 3.515, 5.637], [2.768, 9.429, 1.883], [10.287, 5.651, 6.055]], "Ga": [[4.083, 1.384, 9.148], [4.09, 9.286, 5.012], [0.226, 4.128, 2.975], [2.223, 10.696, 9.936], [3.551, 4.467, 8.773], [8.885, 8.375, 11.133], [11.287, 7.316, 1.879], [0.671, 8.147, 10.642], [8.804, 9.745, 2.305], [5.572, 2.802, 7.01]], "O": [[7.316, 3.123, 6.288], [3.678, 5.785, 10.025], [9.205, 6.413, 8.04], [7.95, 8.51, 6.801], [3.983, 4.378, 1.017], [1.924, 9.376, 11.199], [2.512, 9.86, 8.256], [7.215, 2.035, 3.641], [8.004, 9.317, 4.059], [10.776, 5.856, 2.91], [1.686, 11.13, 2.694], [1.815, 2.032, 0.715], [8.304, 6.755, 10.334], [0.629, 0.092, 9.739], [9.552, 8.018, 1.529], [0.663, 2.355, 6.507], [8.821, 11.434, 5.778], [11.458, 2.198, 3.568], [8.444, 3.983, 9.625], [0.455, 6.763, 0.284], [10.542, 8.973, 10.486], [1.824, 5.043, 2.426], [2.058, 4.232, 7.689], [3.83, 5.805, 5.176], [10.806, 0.698, 1.37], [3.806, 0.029, 10.327], [3.261, 6.932, 1.049], [8.627, 4.26, 4.107], [10.455, 10.181, 3.093], [5.038, 2.069, 5.419], [4.855, 4.455, 7.435], [1.084, 8.307, 2.695], [10.255, 1.452, 8.049], [7.992, 9.165, 9.507], [6.588, 7.104, 3.523], [3.435, 7.106, 7.524], [10.694, 4.32, 8.175], [4.05, 10.872, 6.181], [6.287, 3.385, 1.183], [5.958, 7.183, 8.47], [8.309, 0.725, 10.288], [8.486, 4.734, 0.715], [6.267, 0.755, 0.788], [6.25, 6.347, 1.034], [0.367, 7.075, 6.321], [5.374, 8.166, 5.745], [11.446, 9.498, 7.497], [2.301, 8.809, 5.673], [0.593, 4.556, 4.825], [3.69, 8.067, 3.502], [9.06, 7.028, 4.824], [2.793, 1.261, 7.806], [3.607, 2.991, 9.865], [1.317, 7.524, 9.06], [11.326, 0.042, 5.031], [8.126, 11.475, 2.7], [6.705, 6.004, 6.01], [11.06, 3.635, 1.275], [2.435, 1.109, 5.054], [5.749, 1.633, 8.4], [4.03, 1.973, 2.904], [7.956, 9.7, 0.596], [4.487, 10.649, 3.703]], "Te": [[2.268, 11.3, 6.672], [0.018, 2.089, 0.297], [2.367, 5.314, 0.561], [6.754, 4.861, 11.482], [9.753, 5.38, 9.597], [6.87, 3.694, 4.518]], "Ti": [[4.061, 0.896, 4.301], [7.706, 7.737, 8.41], [0.112, 0.248, 3.095], [7.252, 7.567, 5.194], [4.888, 6.409, 6.498], [1.337, 8.294, 7.417]]}}, "structure_relaxed_by_dft": {"cubic_cell_side_angstrom": 11.462, "positions_angstrom": {"Bi": [[7.937, 1.817, 1.539], [7.072, 11.249, 4.555], [0.647, 2.725, 8.534], [3.996, 7.759, 9.357], [9.999, 9.6, 5.297], [1.856, 6.939, 4.41], [6.673, 10.849, 10.705], [8.531, 6.033, 2.608], [10.313, 10.651, 8.971], [4.74, 6.149, 2.692], [8.242, 2.028, 8.527], [4.172, 2.21, 0.813], [10.312, 1.835, 5.476], [2.326, 3.51, 5.609], [2.794, 9.361, 1.874], [10.224, 5.603, 5.992]], "Ga": [[4.077, 1.377, 9.129], [4.076, 9.248, 4.998], [0.229, 4.092, 2.958], [2.213, 10.667, 9.914], [3.548, 4.479, 8.761], [8.82, 8.335, 11.09], [11.238, 7.284, 1.877], [0.655, 8.113, 10.6], [8.752, 9.696, 2.308], [5.56, 2.805, 7.012]], "O": [[7.303, 3.119, 6.283], [3.656, 5.801, 10.013], [9.161, 6.392, 7.983], [7.948, 8.512, 6.764], [3.972, 4.386, 0.978], [1.926, 9.329, 11.166], [2.518, 9.832, 8.229], [7.222, 2.04, 3.671], [7.939, 9.283, 4.056], [10.737, 5.82, 2.91], [1.69, 11.058, 2.689], [1.807, 1.984, 0.709], [8.249, 6.728, 10.257], [0.624, 0.114, 9.73], [9.486, 7.956, 1.523], [0.689, 2.338, 6.478], [8.8, 11.379, 5.818], [11.408, 2.176, 3.541], [8.337, 3.998, 9.493], [0.444, 6.715, 0.278], [10.486, 8.943, 10.459], [1.833, 5.026, 2.411], [2.068, 4.244, 7.658], [3.844, 5.766, 5.157], [10.753, 0.678, 1.353], [3.813, 0.022, 10.322], [3.225, 6.916, 1.041], [8.612, 4.248, 4.128], [10.425, 10.094, 3.07], [5.016, 2.091, 5.415], [4.871, 4.471, 7.436], [1.09, 8.263, 2.699], [10.261, 1.428, 8.025], [7.94, 9.151, 9.459], [6.576, 7.05, 3.5], [3.399, 7.098, 7.464], [10.613, 4.284, 8.108], [4.029, 10.852, 6.154], [6.259, 3.413, 1.268], [5.917, 7.183, 8.4], [8.31, 0.728, 10.262], [8.436, 4.699, 0.637], [6.232, 0.791, 0.784], [6.243, 6.322, 1.025], [0.345, 7.066, 6.279], [5.379, 8.149, 5.736], [11.389, 9.477, 7.449], [2.278, 8.792, 5.645], [0.607, 4.549, 4.807], [3.694, 8.011, 3.495], [9.037, 7.032, 4.77], [2.781, 1.268, 7.791], [3.629, 2.994, 9.853], [1.345, 7.501, 9.028], [11.298, 0.004, 5.007], [8.113, 11.441, 2.708], [6.705, 5.976, 5.978], [11.033, 3.607, 1.247], [2.43, 1.111, 5.037], [5.756, 1.613, 8.393], [4.016, 1.985, 2.923], [7.879, 9.653, 0.607], [4.48, 10.596, 3.671]], "Te": [[2.251, 11.28, 6.648], [0.019, 2.055, 0.286], [2.348, 5.299, 0.542], [6.678, 4.817, 11.444], [9.677, 5.347, 9.531], [6.854, 3.695, 4.523]], "Ti": [[4.058, 0.882, 4.294], [7.669, 7.713, 8.36], [0.097, 0.19, 3.075], [7.226, 7.565, 5.161], [4.897, 6.383, 6.497], [1.327, 8.265, 7.373]]}}, "run_times": ["r²SCAN response to a field in our DFT code, 8 runs (96 to 101 atoms): 32 to 39 s each on one H100.", "r²SCAN+rVV10 relaxation in our DFT code, 4 runs (96 to 101 atoms): 82 to 237 s each on 8 vCPUs (AMD EPYC, Intel Xeon).", "r²SCAN+rVV10 force constants in our DFT code, along moves proposed by the learned potential PET-MAD-S 1.6, 4 runs (96 to 101 atoms): 177 to 286 s each on 8 vCPUs (AMD EPYC, Intel Xeon)."]}